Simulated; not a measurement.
{"formula": "Y3Pt8Cu", "space_group": "R3m", "property": "plasma frequency and Fermi velocity", "method": {"name": "r²SCAN", "program": "The DFT code and BoltzTraP2 26.3.1", "known_error": "In our tests on 28 metals, its plasma frequencies missed the measured ones by 13% in the median and were mostly too high, most of all in the magnets Fe and FeSn, at 1.7 and 2.6 times the measured."}, "notes": ["BoltzTraP2 interpolated the bands from 290 irreducible k-points. The sums over the Fermi surface are at 300 K, without spin–orbit coupling. The plasma frequency is Drude's, unscreened. All electrons are taken to have one mean free path λ, which isn't calculated. Correlations that make electrons heavier are left out."], "structure": {"cell": {"a": 5.355, "c": 26.281}, "sites": [["Y", "3a", 0, 0, 0], ["Y", "3a", 0, 0, 0.1305], ["Y", "3a", 0, 0, 0.5216], ["Pt", "3a", 0, 0, 0.3197], ["Pt", "3a", 0, 0, 0.8201], ["Pt", "9b", 0.1668, 0.8332, 0.4036], ["Pt", "9b", 0.1681, 0.8319, 0.9033], ["Cu", "3a", 0, 0, 0.6479]], "relaxed_in": "r²SCAN", "starting_structure": "a calculated one from the Alexandria database"}, "values": {"plasma_frequency_eV": 4.04, "rms_fermi_velocity_1e5_m_per_s": 4.74, "resistivity_times_mean_free_path_1e-16_ohm_m2": 15.1, "lowest_plasma_frequency_eV": 3.99, "highest_plasma_frequency_eV": 4.14, "resistivity_times_mean_free_path_along_best_axis_1e-16_ohm_m2": 15.0, "resistivity_times_mean_free_path_along_worst_axis_1e-16_ohm_m2": 15.3}, "ground_state": {"method": "r²SCAN", "program": "dft", "energy_above_hull_meV_per_atom": 48, "magnetic_order": "none"}, "notes_on_the_results": {"notes": ["The plasma frequency is 3.99 eV in the ab plane and 4.14 along c, with a root mean square of 4.04. On their own k-mesh, these sums have 0.50 states per eV and atom at the Fermi level.", "The resistivity times λ is 15.0 × 10⁻¹⁶ Ω m² in the ab plane and 15.3 along c, with a harmonic mean of 15.1."]}, "run_times": {"this_property": ["r²SCAN single point with band energies (12 atoms, 242 k-points, bands at 48 k-points): 64 s on 4 vCPUs (Intel Xeon).", "r²SCAN single point with band energies, 4 runs (12 atoms, 242 k-points): from 20 s to 91 s (both of those: bands at 320 k-points) on 16 vCPUs, summing to 2.8 min.", "BoltzTraP2, band interpolation and Boltzmann transport, 3 runs (12 atoms, 8 bands): from 4 s (98 irreducible k-points) to 6 s (290 irreducible k-points) on 4 vCPUs (Intel Xeon), summing to 15 s.", "Together these used 50 vCPU-minutes."]}}